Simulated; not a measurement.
{"formula": "YVO3", "space_group": "Pnma", "property": "phonon spectrum", "method": {"name": "harmonic phonons by finite displacements in r²SCAN+U", "program": "The DFT code for the forces and phonopy 4.13 for the interpolation, with our own scripts for the force constants and sums", "known_error": "In our tests of r²SCAN on magnetic insulators, mostly with a U, the highest optical frequency at Γ, without any longitudinal shift, was typically 1% from the measured one and at worst 35% (17 crystals), and the entropy, which lacks the spins' part, up to 22% too low (4)."}, "notes": ["The force constants are from frozen waves at 8 distinct wavevectors, on a superlattice that is at least 10 Å across.", "The LO–TO splitting is from Born charges and ε∞ found by perturbation theory with PBEsol+U, on the crystal as relaxed in PBEsol+U, with a U of 2.4 eV on V, so the longitudinal modes and the highest frequency are less sure than the rest.", "The optical frequencies at Γ are without the shift of the longitudinal modes.", "The sums over the modes are given whether or not the crystal survives to each temperature, and leave out anharmonicity, thermal expansion and the spins' part.", "An instability between the calculated wavevectors could be missed, as could a weak one to a uniform strain.", "The Debye temperature is that of a Debye spectrum with the same mean frequency, and can lie far from the usual one, which rests on the sound waves.", "The dispersion's lines are in the reciprocal axes of the conventional cell, and run from Γ up to the wave that doubles the primitive cell. A point with * is interpolated, which is least sure for the lowest branches, and can make a real mode imaginary. At ζ = 0 the longitudinal modes have their shift for that direction.", "Wavevectors q are in the reciprocal axes of the conventional cell.", "The remaining notes are on the crystal's structure and ground state.", "In our tests on oxides, the gap in r²SCAN with a U missed measured ones by 0.5 eV on average, and was about as often too wide as too narrow.", "r²SCAN+U can choose the wrong magnetic order, or give one to a crystal that really has none."], "values": {"has_imaginary_modes": false, "highest_frequency_cm-1": 677, "optical_frequencies_at_gamma_cm-1": [117, 137, 146, 153, 155, 161, 175, 176, 183, 186, 199, 206, 218, 231, 234, 268, 270, 282, 286, 314, 318, 325, 327, 331, 331, 340, 341, 353, 363, 367, 368, 389, 421, 422, 424, 427, 438, 452, 456, 462, 492, 492, 496, 515, 522, 524, 526, 526, 527, 540, 542, 544, 550, 566, 633, 661, 663], "highest_longitudinal_frequency_at_gamma_cm-1": 665, "frequencies_at_zone_boundary_cm-1": {"q = (0, 1/2, 0)": [84, 84, 95, 95, 127, 127, 146, 146, 163, 163, 183, 183, 194, 194, 218, 218, 253, 253, 276, 276, 287, 287, 289, 289, 326, 326, 336, 336, 353, 353, 356, 356, 393, 393, 398, 398, 407, 407, 440, 440, 469, 469, 483, 483, 511, 511, 520, 520, 526, 526, 530, 530, 538, 538, 544, 544, 650, 650, 677, 677], "q = (1/2, 1/2, 0)": [104, 104, 104, 104, 130, 130, 130, 130, 173, 173, 173, 173, 230, 230, 230, 230, 261, 261, 261, 261, 279, 279, 279, 279, 311, 311, 311, 311, 358, 358, 358, 358, 389, 389, 389, 389, 435, 435, 435, 435, 461, 461, 461, 461, 519, 519, 519, 519, 532, 532, 532, 532, 554, 554, 554, 554, 661, 661, 661, 661], "q = (1/2, 0, 0)": [104, 104, 113, 113, 142, 142, 146, 146, 166, 166, 173, 173, 176, 176, 244, 244, 247, 247, 260, 260, 271, 271, 292, 292, 299, 299, 325, 325, 343, 343, 361, 361, 379, 379, 406, 406, 432, 432, 449, 449, 454, 454, 469, 469, 510, 510, 527, 527, 529, 529, 536, 536, 552, 552, 556, 556, 644, 644, 663, 663], "q = (0, 0, 1/2)": [107, 107, 113, 113, 120, 120, 130, 130, 155, 155, 191, 191, 192, 192, 237, 237, 250, 250, 254, 254, 266, 266, 300, 300, 321, 321, 325, 325, 330, 330, 356, 356, 391, 391, 408, 408, 414, 414, 446, 446, 453, 453, 473, 473, 501, 501, 522, 522, 523, 523, 542, 542, 549, 549, 567, 567, 654, 654, 667, 667], "q = (1/2, 0, 1/2)": [108, 108, 115, 115, 132, 132, 135, 135, 150, 150, 184, 184, 212, 212, 228, 228, 245, 245, 255, 255, 257, 257, 271, 271, 285, 285, 332, 332, 355, 355, 372, 372, 393, 393, 406, 406, 434, 434, 439, 439, 457, 457, 463, 463, 498, 498, 522, 522, 531, 531, 544, 544, 547, 547, 573, 573, 629, 629, 660, 660], "q = (0, 1/2, 1/2)": [115, 115, 118, 118, 130, 130, 136, 136, 146, 146, 154, 154, 234, 234, 234, 234, 247, 247, 257, 257, 278, 278, 279, 279, 293, 293, 340, 340, 356, 356, 363, 363, 389, 389, 389, 389, 415, 415, 432, 432, 469, 469, 470, 470, 501, 501, 517, 517, 526, 526, 536, 536, 551, 551, 571, 571, 661, 661, 668, 668], "q = (1/2, 1/2, 1/2)": [117, 117, 117, 117, 126, 126, 126, 126, 167, 167, 167, 167, 230, 230, 230, 230, 246, 246, 246, 246, 264, 264, 264, 264, 311, 311, 311, 311, 368, 368, 368, 368, 407, 407, 407, 407, 423, 423, 423, 423, 457, 457, 457, 457, 511, 511, 511, 511, 537, 537, 537, 537, 559, 559, 559, 559, 652, 652, 652, 652]}, "dispersion_cm-1": {"(ζ, 0, 0)": {"ζ = 0": [0, 0, 0, 117, 141, 146, 153, 155, 161, 175, 176, 183, 186, 199, 206, 218, 234, 247, 268, 270, 282, 286, 314, 318, 325, 327, 331, 332, 340, 341, 353, 363, 367, 368, 389, 422, 424, 427, 438, 445, 452, 462, 492, 492, 496, 506, 515, 522, 524, 526, 526, 540, 542, 544, 550, 566, 633, 637, 661, 663], "ζ = 1/4*": [59, 64, 105, 120, 131, 144, 150, 154, 160, 161, 173, 175, 187, 202, 222, 223, 233, 239, 267, 271, 273, 294, 296, 305, 310, 317, 327, 333, 339, 345, 355, 364, 373, 374, 395, 416, 427, 427, 441, 451, 451, 458, 481, 482, 501, 511, 518, 525, 526, 530, 531, 536, 542, 544, 562, 563, 638, 641, 662, 663], "ζ = 1/2": [104, 104, 113, 113, 142, 142, 146, 146, 166, 166, 173, 173, 176, 176, 244, 244, 247, 247, 260, 260, 271, 271, 292, 292, 299, 299, 325, 325, 343, 343, 361, 361, 379, 379, 406, 406, 432, 432, 449, 449, 454, 454, 469, 469, 510, 510, 527, 527, 529, 529, 536, 536, 552, 552, 556, 556, 644, 644, 663, 663]}, "(0, ζ, 0)": {"ζ = 0": [0, 0, 0, 117, 137, 146, 153, 155, 161, 176, 183, 186, 192, 206, 218, 221, 231, 234, 268, 270, 282, 286, 314, 318, 325, 331, 331, 339, 341, 353, 363, 367, 368, 378, 389, 421, 422, 424, 427, 452, 456, 462, 488, 492, 495, 496, 515, 522, 524, 526, 526, 527, 540, 542, 550, 566, 633, 661, 663, 665], "ζ = 1/4*": [44, 49, 81, 114, 132, 133, 140, 153, 162, 168, 181, 189, 202, 203, 204, 229, 236, 253, 262, 276, 279, 281, 306, 309, 323, 328, 331, 342, 347, 353, 361, 364, 373, 387, 392, 415, 416, 418, 428, 448, 459, 470, 482, 492, 500, 507, 520, 520, 521, 524, 529, 530, 539, 542, 546, 557, 638, 659, 671, 671], "ζ = 1/2": [84, 84, 95, 95, 127, 127, 146, 146, 163, 163, 183, 183, 194, 194, 218, 218, 253, 253, 276, 276, 287, 287, 289, 289, 326, 326, 336, 336, 353, 353, 356, 356, 393, 393, 398, 398, 407, 407, 440, 440, 469, 469, 483, 483, 511, 511, 520, 520, 526, 526, 530, 530, 538, 538, 544, 544, 650, 650, 677, 677]}, "(0, 0, ζ)": {"ζ = 0": [0, 0, 0, 117, 137, 146, 153, 156, 161, 175, 176, 183, 186, 199, 218, 231, 234, 242, 268, 270, 282, 286, 318, 322, 325, 327, 331, 340, 341, 342, 353, 363, 367, 369, 389, 421, 422, 424, 431, 438, 456, 462, 492, 492, 496, 515, 522, 524, 524, 526, 527, 529, 540, 542, 544, 566, 633, 658, 661, 663], "ζ = 1/4*": [59, 63, 112, 121, 125, 142, 144, 145, 151, 155, 165, 182, 201, 210, 212, 232, 235, 244, 252, 266, 287, 299, 301, 314, 315, 319, 328, 328, 341, 345, 350, 358, 379, 385, 394, 417, 420, 428, 429, 434, 452, 462, 481, 489, 495, 506, 517, 523, 524, 527, 536, 536, 543, 548, 556, 570, 641, 658, 665, 665], "ζ = 1/2": [107, 107, 113, 113, 120, 120, 130, 130, 155, 155, 191, 191, 192, 192, 237, 237, 250, 250, 254, 254, 266, 266, 300, 300, 321, 321, 325, 325, 330, 330, 356, 356, 391, 391, 408, 408, 414, 414, 446, 446, 453, 453, 473, 473, 501, 501, 522, 522, 523, 523, 542, 542, 549, 549, 567, 567, 654, 654, 667, 667]}}, "density_of_states": {"bin_width_cm-1": 40, "percent_of_modes": [0, 1, 5, 9, 6, 6, 9, 7, 7, 7, 7, 8, 6, 13, 2, 1, 6]}, "mean_frequency_cm-1": 359, "mean_frequency_by_element_cm-1": {"Y": 181, "V": 310, "O": 434}, "debye_temperature_of_the_mean_frequency_K": 688, "widest_gap_cm-1": 56, "branch_groups": [{"branches": 56, "range_cm-1": [0, 573], "kinetic_energy_percent": {"O": 58, "Y": 21, "V": 21}}, {"branches": 4, "range_cm-1": [629, 677], "kinetic_energy_percent": {"O": 92}}], "zero_point_energy_meV_per_atom": 66.7, "vibrational_free_energy_meV_per_atom": {"50 K": 67, "100 K": 66, "200 K": 58, "298 K": 44, "600 K": -37, "1000 K": -201}, "vibrational_entropy_J_per_K_mol_atoms": {"50 K": 0.7, "100 K": 3.5, "200 K": 10.9, "298 K": 17.7, "600 K": 32.8, "1000 K": 45.0}, "isochoric_heat_capacity_J_per_K_mol_atoms": {"50 K": 2.0, "100 K": 6.7, "200 K": 14.9, "298 K": 19.1, "600 K": 23.2, "1000 K": 24.3}, "isochoric_specific_heat_at_298_K_J_per_g_K": 0.51, "mean_on_site_force_constant_N_per_m": {"Y": 216, "V": 332, "O": 195}, "rms_displacement_along_one_axis_at_298_K_Å": {"Y": 0.066, "V": 0.056, "O": 0.072}, "rms_displacement_along_one_axis_at_0_K_Å": {"Y": 0.036, "V": 0.036, "O": 0.053}, "rms_displacement_by_axis_at_298_K_Å": {"Y": {"a": 0.061, "b": 0.069, "c": 0.067}, "V": {"a": 0.056, "b": 0.056, "c": 0.058}, "O": {"a": 0.071, "b": 0.074, "c": 0.072}}}, "structure": {"cell": {"a": 5.683, "b": 7.534, "c": 5.273}, "sites": [["Y", "4c", 0.0711, 0.25, 0.4808], ["V", "4a", 0, 0, 0], ["O", "4c", 0.4559, 0.25, 0.6141], ["O", "8d", 0.189, 0.5567, 0.695]], "relaxed_in": "r²SCAN+U (U = 1 eV on V)", "starting_structure": "a measured one from the Crystallography Open Database"}, "ground_state": {"method": "r²SCAN+U", "program": "dft", "energy_above_hull_meV_per_atom": 0, "magnetic_order": "ferromagnetic"}, "notes_on_the_results": {"notes": ["The zone's boundary is listed only where a wave doubles the cell. The softest mode there has 57% of its kinetic energy on Y, 22% on O and 21% on V, and moves the atoms mostly along c. Y moves furthest.", "The forces are those of its calculated ferromagnetic order at 0 K."]}, "run_times": {"this_property": ["r²SCAN+U single point, 81 runs (spin-polarised): from 20 s (20 atoms, 256 k-points) to 4.5 min (40 atoms, 128 k-points) on 16 vCPUs (AMD EPYC), summing to 4.0 h.", "PBEsol+U single point, 5 runs (20 atoms, spin-polarised): from 8 s (24 k-points, light settings) to 29 s (180 k-points) on 4 vCPUs (AMD EPYC), summing to 73 s.", "PBEsol+U single point (20 atoms, 192 k-points, spin-polarised): 18 s on 16 vCPUs (AMD EPYC).", "PBEsol+U search for the lowest filling of the orbitals, 2 runs (20 atoms, 18 k-points, spin-polarised, light settings): 9 to 86 s each on 4 vCPUs (AMD EPYC).", "PBEsol+U relaxation (20 atoms, 90 k-points, spin-polarised, 6 steps): 17 s on 16 vCPUs (AMD EPYC).", "PBEsol+U single point with band energies, 2 runs (20 atoms, 180 k-points, spin-polarised): 9 s (bands at 23 k-points) and 17 s (bands at 118 k-points) on 16 vCPUs (AMD EPYC).", "PBEsol+U DFPT permittivity and Born charges with their ground state (20 atoms, 96 k-points, 384-point k-mesh for the field's response in a reduced basis, spin-polarised): 4.0 min on 16 vCPUs (AMD EPYC).", "phonopy, phonon spectrum and thermal properties from given force constants (20 atoms): 4 s on 4 vCPUs (AMD EPYC).", "phonopy, phonon density of states from given force constants (20 atoms): 2 s on 4 vCPUs (AMD EPYC).", "phonopy, phonon dispersion from given force constants (20 atoms): 1 s on 4 vCPUs (AMD EPYC).", "Together these used 66 vCPU-hours."]}}